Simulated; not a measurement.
{"formula": "NiRh3Zn2", "space_group": "Cmmm", "property": "magnetic ground state among collinear orders", "method": {"name": "r²SCAN", "program": "dft", "known_error": "On metals of V to Ni other than oxides and halides in our tests, it told rightly whether a magnet has a net moment or is an antiferromagnet in 82 of 96, made strong magnets' net moments 14% too large on average, and gave moments to 13 of 22 that have no magnetic order. Its competing phases and elements may have used any of our builds. Put on one zero, their energies agreed within 0.13 meV per atom in nine of ten, but about one magnetic run in fifty ended in another state."}, "notes": ["The moments are spins alone, and a site's is that within a sphere whose radius is about 0.4 of its atom's shortest bond.", "A label such as Rh1 counts that element's sites, in the structure's order.", "The polarisation is averaged over about 0.1 eV.", "Moments that are too large can reverse the polarisation's sign, as they do in iron.", "In our tests r²SCAN made most magnetic metals' net moments too large, a few by over half. A weak moment can be several times too large, and even a large one may not be real."], "caution": "Some of these results are doubtful; see the notes after them.", "values": {"magnetic_order": "ferromagnetic", "kind_of_order_is_decided_in_this_method": true, "net_moment_μB_per_formula_unit": 2.4, "magnetisation_T": 0.36, "site_moments_μB": {"Ni": 1.19, "Rh1": 0.4, "Rh2": 0.49}, "spin_polarisation_at_fermi_level_percent": 1, "list_of_orders": [{"order": "parallel spins", "energy_meV_per_magnetic_atom": 0}, {"order": "spins opposed in none of the Ni–Rh2 pairs at 2.55 Å, none of the Ni–Ni pairs at 3.00 Å, all of the Rh1–Rh1 pairs at 3.00 Å, all of the Rh2–Rh2 pairs at 3.05 Å and none of the Ni–Ni pairs at 4.15 Å", "energy_meV_per_magnetic_atom": 74}, {"order": "spins opposed in none of the Ni–Rh2 pairs at 2.55 Å, none of the Ni–Ni pairs at 3.00 Å, all of the Rh2–Rh2 pairs at 3.05 Å and all of the Ni–Ni pairs at 4.15 Å (0.4 μB on only 2/3 of the Rh)", "energy_meV_per_magnetic_atom": 98}]}, "structure": {"cell": {"a": 4.188, "b": 12.581, "c": 5.945}, "sites": [["Ni", "4i", 0, 0.1648, 0], ["Rh", "4k", 0, 0, 0.2473], ["Rh", "8n", 0, 0.3312, 0.2434], ["Zn", "2b", 0.5, 0, 0], ["Zn", "2c", 0.5, 0, 0.5], ["Zn", "4j", 0, 0.1666, 0.5]], "relaxed_in": "r²SCAN", "starting_structure": "a calculated one from the Alexandria database"}, "ground_state": {"method": "r²SCAN", "program": "dft", "energy_above_hull_meV_per_atom": 29}, "notes_on_the_results": {"notes": ["By their coarse meshes of k-points, the list's energies can be several meV off.", "This is the lowest state found from 27 collinear starts. The list's distances and energies, per Ni, are from rougher runs with fewer k-points, on the structure relaxed from parallel spins. With the two compared states relaxed and with the full k-points, the best other state lies 60 meV per Ni higher. The list leaves out further states, from +106 up."]}}